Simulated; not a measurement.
{"formula": "Ti4NbC3N2", "space_group": "R-3m", "property": "relaxed structure and formation energy", "method": {"name": "r²SCAN", "program": "dft", "known_error": "On compounds other than oxides and halides in our tests, it missed measured formation enthalpies by 0.06 eV per atom and volumes by 1.6% on average. Its competing phases and elements may have used any of our builds. Put on one zero, their energies agreed within 0.13 meV per atom in nine of ten, but about one magnetic run in fifty ended in another state."}, "notes": ["A learned potential took the relaxation's first steps, and DFT finished it. No distortion of lower symmetry was looked for, except any that an order of spins or orbitals brings, so the crystal may be unstable against one.", "The hull is built from a list of measured and predicted phases of these elements, in the same method. Most of those were relaxed by a learned potential and then loosely by DFT, which in a few left the potential's cell as it was.", "In our tests the cohesive energies of 22 transition metals missed by 0.4 eV per atom on average, and a compound carries its elements' errors in proportion.", "The states at the Fermi level are averaged over about 0.1 eV.", "A label such as Ti1 counts that element's sites, in the structure's order.", "Our list of phases has no other structure of this formula, so none was compared."], "values": {"formation_energy_eV_per_atom": -1.323, "energy_above_hull_meV_per_atom": 10, "cohesive_energy_eV_per_atom": 7.08, "band_gap_eV": 0.0, "states_at_fermi_level_per_eV_per_atom": 0.29, "unenhanced_sommerfeld_coefficient_mJ_per_K2_per_mol_of_atoms": 0.68, "density_g_per_cm3": 5.72, "volume_Å3_per_atom": 10.11, "magnetic_order": "none", "dimensions_of_bonding": 3, "is_polar": false, "nearest_neighbours_Å": {"Ti–C": 2.13, "Ti–N": 2.16, "Nb–C": 2.22}, "neighbours": {"Ti1": "3 C at 2.14 Å, 3 N at 2.17 Å and 12 Ti (3 at 3.00 and 9 at 3.06 Å) [TiC₃N₃ octahedron]", "Ti2": "3 C at 2.13 Å, 3 N at 2.16 Å, 9 Ti at 3.06 Å and 3 Nb at 3.08 Å [TiC₃N₃ octahedron]", "Nb": "6 C at 2.22 Å, 6 Nb at 3.06 Å and 6 Ti at 3.08 Å [NbC₆ octahedron]", "C1": "6 Ti at 2.14 Å", "C2": "3 Ti at 2.13 Å and 3 Nb at 2.22 Å", "N": "6 Ti (3 at 2.16 and 3 at 2.17 Å)"}, "lowest_mixture_of_other_formulas": [{"formula": "Ti2CN", "space_group": "I4_1/amd", "share_of_atoms": 0.4, "formation_energy_eV_per_atom": -1.506, "structure_is_from": "our own calculations"}, {"formula": "Ti3CN2", "space_group": "Immm", "share_of_atoms": 0.3, "formation_energy_eV_per_atom": -1.657, "structure_is_from": "Alexandria"}, {"formula": "TiNb2C3", "space_group": "C2/m", "share_of_atoms": 0.3, "formation_energy_eV_per_atom": -0.78, "structure_is_from": "Alexandria"}], "energy_above_that_mixture_meV_per_atom": 10}, "structure": {"cell": {"a": 3.056, "c": 37.485}, "sites": [["Ti", "6c", 0, 0, 0.199], ["Ti", "6c", 0, 0, 0.4008], ["Nb", "3a", 0, 0, 0], ["C", "3b", 0, 0, 0.5], ["C", "6c", 0, 0, 0.2976], ["N", "6c", 0, 0, 0.1008]], "relaxed_in": "r²SCAN", "before_relaxation": {"source": "a calculated one, made by putting other elements into a structure from the Materials Project or the Crystallography Open Database and relaxing it with the learned potential PET-OMat", "space_group": "R-3m", "cell": {"a": 3.063, "c": 37.701}, "sites": [["Ti", "6c", 0, 0, 0.1991], ["Ti", "6c", 0, 0, 0.4012], ["Nb", "3a", 0, 0, 0], ["C", "3b", 0, 0, 0.5], ["C", "6c", 0, 0, 0.2974], ["N", "6c", 0, 0, 0.1011]]}}, "notes_on_the_results": {"notes": ["Through its 3 C and 3 N, Ti1 shares edges with 12 Ti, and corners with 6 Ti (Ti–C/N–Ti 180°). Through its 3 C and 3 N, Ti2 shares edges with 9 Ti and 3 Nb, and corners with 3 Ti (Ti–N–Ti 180°) and 3 Nb. Through its 6 C, Nb shares edges with 6 Ti and 6 Nb, and corners with 6 Ti.", "The formation energy is relative to ω-Ti (lower in r²SCAN than its usual form), bcc Nb, graphite and N₂ molecules.", "No lower state came from starting with parallel spins."]}, "run_times": {"relaxation_and_ground_state": ["r²SCAN single point, 5 runs (10 atoms): from 7 s (361 k-points, light settings) to 13 s (1,024 k-points) on 4 vCPUs (AMD EPYC), summing to 50 s.", "r²SCAN relaxation, 2 runs (10 atoms, 5 steps): 7 s (400 k-points) and 8 s (1,024 k-points) on 16 vCPUs (AMD EPYC).", "r²SCAN single point with band energies (10 atoms, 578 k-points, bands at 228 k-points): 7 s on 16 vCPUs (AMD EPYC).", "Together these used 9.2 vCPU-minutes."]}}